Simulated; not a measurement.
{"formula": "Ag", "space_group": "Fm-3m", "property": "relaxed structure and ground state", "method": {"name": "LAK", "program": "VASP 6.6.1", "in_general": "The crystal is relaxed with density functional theory in VASP, a plane-wave PAW code, using LAK, a meta-GGA functional, with spin. DFT starts from a learned potential's guess (PET-MAD or PET-OMat) where that lies near the starting structure, and from the starting structure too where the guess goes far. A few collinear magnetic orders are tried wherever a moment survives, and the relaxation keeps the starting symmetry unless such an order lowers it. All this is at 0 K, for perfectly ordered crystals, without zero-point energy, spin–orbit coupling, a Hubbard U or long-range dispersion forces. VASP gives the energies, forces and stresses, and our own optimiser moves the atoms and the cell, with the stress corrected for the finite cutoff."}, "structure": {"cell": {"a": 4.261}, "sites": [["Ag", "4a", 0, 0, 0]], "relaxed_in": "LAK", "starting_structure": "a measured one from the Crystallography Open Database", "before_relaxation": {"space_group": "Fm-3m", "cell": {"a": 4.086}, "sites": [["Ag", "4a", 0, 0, 0]]}}, "values": {"volume_Å3_per_atom": 19.34, "density_g_per_cm3": 9.26, "formation_energy_eV_per_atom": 0.0, "band_gap_eV": 0.0, "magnetic_order": "none"}, "measured": ["Measured at 293 K: a = 4.086 Å (Suh et al., Journal of Materials Science, 1988; COD 9013045). The relaxed volume is 13.4% larger."], "notes_on_the_results": {"notes": ["Relaxed Ag: space group Fm-3m, 1 atom in the primitive cell, 19.34 Å³ per atom, 9.26 g/cm³", "Neighbours: Ag has 12 Ag at 3.01 Å [cuboctahedron].", "Formation energy: 0.000 eV per atom, from fcc Ag (space group Fm-3m).", "Magnetism: no moments. No lower state came from starting with parallel spins.", "Band gap (LAK): none, so it is a metal. The density of states at the Fermi level, averaged over about 0.1 eV, is 0.27 per eV per atom."]}, "run_times": {"this_calculation": ["VASP, LAK single point, 3 runs (1 atom, light settings): from 16 s (2,000 k-points) to 27 s (2,000 k-points, spin-polarised) on 4 vCPUs (AMD EPYC), summing to 64 s.", "The learned potential PET-OMat, finite-difference Hessian to precondition DFT's relaxation, 2 runs (1 atom): 8 to 9 s each on 4 vCPUs (AMD EPYC).", "VASP, LAK relaxation, 2 runs (1 atom): 71 s (18×18×18 k-mesh, 3 steps) and 93 s (14×14×14 k-mesh, 5 steps) on 4 vCPUs (AMD EPYC).", "VASP, LAK single point with band energies (1 atom, 13×13×13 k-mesh, bands at 177 k-points): 44 s on 4 vCPUs (AMD EPYC).", "Together these used 19 vCPU-minutes."]}}